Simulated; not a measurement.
{"formula": "Rb3Sc(OH)6", "space_group": "R-3c", "property": "Seebeck coefficient against doping and temperature", "of": {"carriers": "electrons"}, "method": {"name": "Boltzmann equation at a constant relaxation time, on HSE06's bands with spin–orbit coupling, as our own script fitted them to its levels and r²SCAN's", "program": "The DFT code and BoltzTraP2 26.3.1", "known_error": "In our only tests with gaps over 1 eV in r²SCAN, on three oxides and TiCoSb, whose gaps reach 2.2 eV, it fell short of all 14 measured coefficients, typically by a third."}, "notes": ["BoltzTraP2 interpolated the bands from 50 k-points that symmetry leaves distinct, and misses further points near the edges by about 3 meV.", "Each mass is that of one parabolic band with as many electrons and the same conductivity or Seebeck coefficient.", "The values without an axis are for grains of all orientations side by side.", "While one sign of carrier conducts, the coefficient depends on how the relaxation time changes with energy, and not on its length. The second set of values has scattering in proportion to the density of states, which in doped crystals missed measurements by more, nearly always falling short, and sometimes had the wrong sign.", "The highest power factor is sought among the dopings of 10¹⁷ to 10²¹ per cm³ that give the coefficient the carriers' own sign, and leave the Fermi level within 0.5 eV of the gap.", "Doping only moves the Fermi level in the static crystal's bands, which is crude at 10²¹ per cm³. Phonon drag and polarons are left out, and whether the crystal can be so doped or so heated isn't calculated.", "The remaining notes are on the crystal's structure and ground state.", "The gap in r²SCAN is typically 20 to 30% too narrow, by our tests."], "caution": "Some of these results are doubtful; see the notes after them.", "structure": {"cell": {"a": 11.376, "c": 11.408}, "sites": [["Rb", "18e", 0.3792, 0, 0.25], ["Sc", "6b", 0, 0, 0], ["O", "36f", 0.0162, 0.1603, 0.3913], ["H", "36f", 0.0563, 0.158, 0.3177]], "relaxed_in": "r²SCAN", "starting_structure": "a calculated one from the Materials Project"}, "values": {"net_doping_per_cm3": [1e+18, 1e+19, 1e+20, 1e+21], "seebeck_coefficient_microvolt_per_K": {"300 K": [-406, -216, -70, null], "600 K": [-497, -302, -127, null], "900 K": [-551, -354, -170, null]}, "seebeck_coefficient_with_scattering_by_density_of_states_microvolt_per_K": {"300 K": [-356, -172, -46, null], "600 K": [-448, -254, -89, null], "900 K": [-500, -304, -124, null]}, "seebeck_coefficient_by_axis_microvolt_per_K": {"a": {"300 K": [-406, -216, -70, null], "600 K": [-497, -301, -126, null], "900 K": [-550, -354, -169, null]}, "c": {"300 K": [-406, -216, -71, null], "600 K": [-498, -302, -127, null], "900 K": [-552, -355, -171, null]}}, "conductivity_over_relaxation_time_1e18_per_ohm_m_s": {"300 K": [0.054, 0.54, 5.2, null], "600 K": [0.053, 0.52, 5.1, null], "900 K": [0.051, 0.51, 4.9, null]}, "conductivity_over_relaxation_time_by_axis_1e18_per_ohm_m_s": {"a": {"300 K": [0.052, 0.52, 5.0, null], "600 K": [0.051, 0.5, 4.9, null], "900 K": [0.049, 0.49, 4.7, null]}, "c": {"300 K": [0.058, 0.58, 5.6, null], "600 K": [0.056, 0.56, 5.5, null], "900 K": [0.055, 0.55, 5.3, null]}}, "fermi_level_above_the_conduction_band_bottom_eV": {"300 K": [-0.06, 0.01, 0.15, null], "600 K": [-0.17, -0.04, 0.13, null], "900 K": [-0.3, -0.12, 0.1, null]}, "conductivity_mass_in_electron_masses": {"300 K": [0.52, 0.52, 0.54, null], "600 K": [0.54, 0.54, 0.56, null], "900 K": [0.55, 0.56, 0.57, null]}, "seebeck_mass_in_electron_masses": {"300 K": [0.51, 0.51, 0.52, null], "600 K": [0.52, 0.52, 0.52, null], "900 K": [0.52, 0.52, 0.53, null]}, "highest_power_factor_over_relaxation_time_1e10_W_per_m_K2_s": {"300 K": 3.0, "600 K": 8.1, "900 K": 15}, "doping_at_that_power_factor_per_cm3": {"300 K": 3e+19, "600 K": 9e+19, "900 K": 2e+20}, "seebeck_coefficient_at_that_power_factor_microvolt_per_K": {"300 K": -128, "600 K": -137, "900 K": -133}, "gap_of_these_bands_eV": 5.47}, "ground_state": {"method": "r²SCAN", "program": "dft", "energy_above_hull_meV_per_atom": 10, "magnetic_order": "none"}, "notes_on_the_results": {"notes": ["The bands are r²SCAN's, corrected by a fit to HSE06's own levels at 36 k-points. Near the edges the fit misses a point that is left out of it by about 2 meV, on average.", "The bands have a gap of 5.47 eV, against a gap of 4.39 eV in r²SCAN with spin–orbit coupling.", "Within 0.3 eV of their bottom, the conduction bands have minima at Γ (one valley).", "A null Seebeck coefficient at one doping is where the Fermi level would lie over 0.5 eV beyond the gap, which wasn't calculated."]}, "run_times": {"this_property": ["r²SCAN+SOC single point with band energies, 5 runs (32 atoms, 3×3×3 k-mesh): from 18 s (bands at 3 k-points) to 68 s (bands at 42 k-points) on 16 vCPUs (Intel Xeon), summing to 2.8 min.", "Gaussian-process model of a hybrid's correction to the bands, 3 runs: 1 s each on 4 vCPUs (AMD EPYC), summing to 3 s.", "HSE06+SOC single point with band energies, 5 runs (32 atoms, 3×3×3 k-mesh, bands at 6 k-points, light settings): 3.1 to 6.2 min each on 32 vCPUs (Intel Xeon), summing to 24 min.", "BoltzTraP2, band interpolation and Boltzmann transport (32 atoms, 20 bands, 50 irreducible k-points): 4 s on 4 vCPUs (AMD EPYC).", "BoltzTraP2, band interpolation and search for valleys (32 atoms, 20 bands, 50 irreducible k-points): 2 s on 4 vCPUs (AMD EPYC).", "Together these used 14 vCPU-hours."]}}